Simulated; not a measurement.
{"material": "amorphous As₄₂S₅₈", "nominal_atomic_percent": {"As": 42.0, "S": 58.0}, "how_its_cells_were_made": "A learned potential (a NEP) cooled 6 melts of about 100 atoms (starting temperature 1200 K) at 0.7 K/ps, under 0.3 GPa, and another, PET-MAD, annealed them. VASP, in r²SCAN+rVV10 without spin, then relaxed each glass's atoms and volume at 0 K. The melts were cooled under a load, which was chosen to bring six trial glasses near their measured densities. So fast a quench leaves more disorder than a real glass has, and the composition may really crystallise or unmix.", "cell": "Number 6 of 6. One cell's values scatter about the glass's.", "atoms_in_the_cell": {"As": 42, "S": 58}, "structure": {"method": "A learned potential's quench, last relaxed in r²SCAN+rVV10 by our DFT code.", "cubic_cell_side_angstrom": 13.794, "positions_angstrom": {"As": [[4.16, 5.54, 6.19], [1.6, 2.25, 8.62], [8.33, 1.29, 4.06], [12.01, 4.94, 5.17], [10.12, 3.33, 13.31], [10.92, 11.08, 5.12], [6.83, 2.52, 12.13], [6.49, 6.11, 8.34], [12.8, 10.68, 1.42], [1.67, 8.85, 11.54], [9.28, 11.55, 11.49], [5.74, 2.17, 1.83], [9.27, 9.18, 2.73], [2.87, 3.5, 3.86], [4.48, 13.02, 2.93], [7.8, 13.71, 9.21], [2.63, 10.16, 8.07], [3.65, 12.74, 13.08], [6.43, 2.74, 8.69], [0.3, 12.87, 7.41], [6.02, 9.16, 6.59], [1.36, 11.47, 1.79], [1.96, 8.16, 3.84], [0.15, 4.25, 7.76], [10.21, 0.54, 6.41], [8.8, 7.93, 10.94], [11.23, 7.19, 8.68], [4.31, 7.59, 0.25], [4.34, 5.86, 2.09], [9.28, 8.24, 6.08], [13.47, 3.81, 11.71], [5.01, 10.79, 10.94], [1.35, 0.08, 4.26], [2.08, 4.71, 13.48], [11.26, 0.04, 13.47], [0.53, 8.88, 8.59], [12.8, 7.5, 1.86], [0.4, 0.53, 11.59], [7.67, 7.01, 1.03], [4.52, 11.92, 5.79], [9.79, 4.18, 2.74], [0.7, 5.04, 5.43]], "S": [[12.46, 12.86, 11.8], [3.46, 12.48, 10.84], [6.27, 7.02, 13.09], [6.21, 13.71, 1.59], [4.99, 0.19, 4.94], [6.3, 11.33, 7.16], [10.44, 0.42, 4.15], [10.05, 1.41, 12.12], [2.15, 0.42, 7.38], [13.7, 5.42, 13.33], [8.12, 9.71, 12.18], [5.12, 11.02, 13.22], [0.42, 10.38, 10.3], [5.58, 3.64, 10.62], [0.45, 13.51, 2.2], [11.98, 3.74, 3.27], [13.51, 2.02, 13.18], [6.53, 5.53, 2.35], [4.14, 7.5, 3.67], [9.63, 6.32, 7.28], [7.11, 8.97, 2.03], [13.22, 13.5, 5.41], [8.77, 10.7, 4.34], [10.22, 9.01, 9.52], [9.41, 2.33, 1.45], [6.42, 5.99, 6.08], [1.2, 6.75, 2.24], [12.96, 8.87, 0.06], [3.52, 1.92, 2.32], [1.07, 7.23, 10.05], [10.66, 5.69, 10.41], [12.73, 9.31, 3.25], [4.17, 3.27, 5.74], [0.92, 7.26, 5.72], [1.93, 3.77, 11.39], [10.44, 12.14, 7.05], [11.36, 9.12, 6.25], [5.06, 10.97, 3.78], [7.94, 0.6, 6.16], [4.27, 5.49, 8.46], [7.47, 12.95, 11.32], [1.2, 11.06, 6.43], [8.24, 4.28, 12.56], [10.55, 6.91, 12.04], [9.83, 12.05, 13.61], [8.76, 3.49, 4.62], [3.72, 8.89, 6.53], [0.98, 2.31, 4.28], [1.64, 11.66, 13.36], [6.53, 8.39, 8.65], [3.77, 8.92, 10.53], [8.47, 2.13, 9.42], [12.04, 3.41, 6.9], [3.18, 6.4, 12.47], [5.07, 2.83, 13.56], [13.46, 1.58, 9.63], [9.49, 7.27, 4.02], [5.67, 0.6, 8.92]]}}, "density": {"method": "The volume that VASP's r²SCAN+rVV10 gave after the learned potential's quench.", "known_error": "It was about 4% under the measured density in 32 chalcogenide glasses and films.", "g_per_cm3": 3.17}, "thermal_conductivity": {"method": "Calculated by the harmonic theory of Allen and Feldman, in r²SCAN+rVV10 without spin, by our plane-wave PAW DFT code. That relaxed the cell's atoms again at its volume, to 0.003 eV/Å, and found its force constants by perturbation theory, at 300 eV and Γ. They were interpolated to 4×4×4 wavevectors, with the long-ranged forces of the Born charges. A mode's diffusivity sums its couplings to the others by the heat flux, and we gave that sum's delta function a Gaussian's standard deviation of 0.56 meV, which is four spacings of the lower half of the modes. The modes have Bose–Einstein statistics, and the structure is frozen at every temperature. Anharmonicity, the long free paths of sound waves, any electrons' heat and a film's interfaces are left out.", "known_error": "It usually reads low, and it failed its check on changes. For about 35 chalcogenide glasses and films at room temperature, it gave a median of about 0.75 of the measured value, and 0.6 to 1.15 for eight in ten. Most bulk selenides read about 0.7, as did Ge₂Sb₂Te₅, the best-measured film, while one laboratory's films and two Te-rich glasses mostly read high. It followed the changes among bulk Ge–Ga–Se glasses, but among like tellurides it did worse than assuming none. Other temperatures are unchecked, and many such glasses soften or crystallise below 600 K.", "at_300_k_w_per_m_k": 0.188, "along_x_y_and_z_at_300_k_w_per_m_k": [0.161, 0.207, 0.196], "by_temperature_w_per_m_k": {"100 K": 0.149, "150 K": 0.168, "200 K": 0.178, "250 K": 0.184, "300 K": 0.188, "400 K": 0.192, "500 K": 0.194, "600 K": 0.195}}, "dielectric_response": {"method": "Perturbation theory in r²SCAN+rVV10 by our DFT code, on one shifted k-point, with the ions' part from the harmonic modes at Γ. One soft mode can dominate that part in a cell.", "known_error": "These weren't checked against measurements, and defect levels in a quenched cell's gap can inflate them. In 99 chalcogenide cells the electronic constant was a median 6% above that of a method in VASP, and the static one 9%.", "electronic_dielectric_constant": 6.35, "static_dielectric_constant": 8.95, "mean_born_charges_e": {"As": 1.81, "S": -1.31}}, "run_times": ["r²SCAN+rVV10 relaxation, perturbation theory with a field and Allen–Feldman sums in our DFT code (100 atoms): 585 s on 16 vCPUs (AMD EPYC)."]}